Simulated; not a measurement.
{"formula": "Zr3Zn2Ga", "space_group": "Cmmm", "property": "optical response and colour of a metal", "method": {"name": "r²SCAN", "program": "dft", "known_error": "In our tests on 21 metals, its reflectance near 633 nm missed the measured one by 4 percentage points in the median, but by 19 to 28 in copper, TiN and AuAl₂, and in an earlier test by 38 in VN."}, "notes": ["The spectrum is that of independent particles, without local fields or spin–orbit coupling. The free electrons' damping isn't calculated, but taken as 0.1 eV. The transitions between bands are smeared by 0.1 eV, and their lifetimes, which would smooth peaks and dips, are left out.", "A reflectance is a flat surface's at normal incidence, and the colour is that of its mirror reflection in daylight. They and ε are means over polarisations. The film is free-standing and has that mean ε, and the sunlight is AM1.5G. The sphere is far smaller than the wavelength, and a value for a range is a mean over photon energy.", "The lowest plasmon is taken as the first energy at which ε₁ rises through zero with an ε₂ under 2, or under 5 if that zero is sharp. The strongest peak of energy loss can lie far higher. Over 8 eV ε₁ often grazes zero, so the plasmon can be many eV wide, and another zero could have counted. Its energy hasn't been tested against measurement."], "values": {"unscreened_plasma_energy_of_free_electrons_eV": 3.4, "least_unscreened_plasma_energy_over_polarisations_eV": 2.99, "polarisation_of_plasmon_and_onset": "along a", "lowest_plasmon_eV": 15.51, "interband_onset_eV": null, "reflectance_percent": {"450 nm": 50, "550 nm": 49, "633 nm": 50, "650 nm": 50}, "permittivity_at_633_nm": {"ε1": 1.9, "ε2": 18}, "interband_ε2": {"0.5 eV": 56, "0.75 eV": 47, "1 eV": 39, "1.25 eV": 27, "1.5 eV": 21, "2 eV": 18, "3 eV": 16, "5 eV": 9.0}, "colour_CIELAB": {"L*": 76, "a*": 1, "b*": 0, "C*": 1}, "sunlight_absorbed_by_an_opaque_piece_percent": 44, "daylight_through_a_10_nm_film_percent": 26, "width_of_hyperbolic_range_eV": 0.0, "absorption_of_a_small_sphere_in_water_um2_per_um3": {"400 to 700 nm": 14, "700 to 1350 nm": 5.7}, "mean_interband_ε2_from_800_to_2500_nm": 37}, "structure": {"cell": {"a": 4.391, "b": 13.213, "c": 3.814}, "sites": [["Zr", "2a", 0, 0, 0], ["Zr", "4i", 0, 0.3341, 0], ["Zn", "4j", 0, 0.1705, 0.5], ["Ga", "2c", 0.5, 0, 0.5]], "relaxed_in": "r²SCAN", "starting_structure": "a calculated one from the Alexandria database"}, "ground_state": {"method": "r²SCAN", "program": "dft", "energy_above_hull_meV_per_atom": 58, "magnetic_order": "none"}, "notes_on_the_results": {"notes": ["The free electrons' plasma energy is 3.40 eV (3.8 along a, 3.4 along b and 3.0 along c). The plasmon is given for light polarised along a, where the crystal conducts best. That polarisation's ε₁ first rises through zero at 1.66 eV, but with an ε₂ of 18 that is too damped to count as a plasmon. The lowest zero that is sharp, or has little loss, is the plasmon at 15.51 eV.", "For light polarised along a, the ε₂ of the transitions between bands is already over 1 at 0.3 eV, the lowest energy that is looked at, so no onset is given. A clear window, in which it stays under 1 just above the plasmon, is looked for only where the plasmon lies under 5 eV.", "At 633 nm, depending on the polarisation, it reflects 48% along a, 48% along b and 55% along c, a contrast of 7 points.", "The absorption of a small sphere of it in water has no strong, clear peak between 0.5 and 5 eV, but rises to 55 μm² per μm³ by 5 eV. The sphere's plasmon needs ε₁ near −3.5 and a small ε₂.", "From 3.75 eV to 5.16 eV, ε₁ is negative for one polarisation and positive for another, and that is the widest of several such stretches. But to count as hyperbolic it has to be larger in size than ε₂ in both, and no such range is 0.05 eV wide. Within that stretch it comes nearest at 4.52 eV, where ε is −2.6 + 9.4i along a, −2.3 + 9.6i along b and 2.0 + 7.8i along c."]}, "run_times": {"this_property": ["r²SCAN single point with independent-particle optics (6 atoms, 576 k-points, 288-point k-mesh for the optics, 87 bands, k·p interpolation between the k-points): 73 s on 4 vCPUs (AMD EPYC)."]}}